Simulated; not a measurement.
{"formula": "Ca2RhCuIn", "space_group": "Imm2", "property": "orbital make-up of the electronic states", "method": {"name": "r²SCAN, with Löwdin's projections of the states", "program": "our DFT code", "known_error": "In our tests on 61 crystals, our DFT code and VASP agreed within 0.05 eV on a centre and 1 point on a share nine times in ten, but another choice of orbitals often changes a share by 10 to 60% of itself, and typically moves a centre by 0.1 eV, or by 0.3 for an early metal's d and 0.7 for a metal's p."}, "notes": ["Our DFT code projects the states on free atoms' orbitals, made orthogonal by Löwdin's method, and our own script averages over energy, so counts and shares are approximate.", "A shell's centre is the mean energy of the middle 80% of its filled states, over all its element's atoms, and its marks are the means around their 10% and 90% points. Its count includes its share of the bonds, so a formally empty shell has one too.", "Energies are from the Fermi level, and states are counted down to −12 eV, or −17 for In 5s and In 5p. A shell may have gaps between its marks, so its centre is a mean and needn't be a level. Weight in a distant band can pull a mark far out, and the centre too.", "Densities of states are of both spins, and are converged to about 5%, except beside narrow peaks and in dips. Those at the Fermi level are averaged over about 0.1 eV, so beside a steep edge they take in its tail.", "The rest of the states lies in shells that aren't named, such as most elements' outer s, or in no orbital, as between the atoms. Most metals' empty p shells aren't projected on, so their neighbours' counts and shares take in part of that weight.", "The empty d shell of Ca is projected on for the shares, and not for the counts.", "The d shell of Ca is wide enough to take in part of the neighbours' states, so its weight at the Fermi level can be too high.", "These states are calculated without spin–orbit coupling, which would split In 5p."], "values": {"filled_shells": {"Rh 4d": {"electrons_per_atom": 8.8, "centre_eV": -1.97, "lower_mark_eV": -3.3, "upper_mark_eV": -1.1}, "Cu 3d": {"electrons_per_atom": 9.8, "centre_eV": -3.12, "lower_mark_eV": -3.4, "upper_mark_eV": -2.3}, "In 5s": {"electrons_per_atom": 1.5, "centre_eV": -5.84, "lower_mark_eV": -7.1, "upper_mark_eV": -1.6}, "In 5p": {"electrons_per_atom": 2.8, "centre_eV": -2.38, "lower_mark_eV": -4.2, "upper_mark_eV": -0.3}}, "states_at_the_fermi_level_per_eV_per_atom": 0.55, "mean_states_per_eV_per_atom_in_ranges_from_the_fermi_level": {"−1.5 to 0 eV": 0.5, "−0.3 to 0 eV": 0.49, "0 to 0.3 eV": 0.63, "0 to 1.5 eV": 0.54}, "shares_at_the_fermi_level_percent": {"In 5p": 34, "Ca 3d": 23, "Rh 4d": 20, "Cu 3d": 3, "In 5s": 2, "the rest": 18}, "states_at_the_fermi_level_per_eV_per_atom_of_its_element": {"Ca 3d": 0.31, "Rh 4d": 0.55, "Cu 3d": 0.096, "In 5s": 0.043, "In 5p": 0.94}}, "structure": {"cell": {"a": 4.376, "b": 8.879, "c": 5.675}, "sites": [["Ca", "4d", 0, 0.3, 0], ["Rh", "2a", 0, 0, 0.2782], ["Cu", "2a", 0, 0, 0.7299], ["In", "2b", 0, 0.5, 0.5069]], "relaxed_in": "r²SCAN", "starting_structure": "a calculated one from the Open Quantum Materials Database"}, "ground_state": {"method": "r²SCAN", "program": "our DFT code", "energy_above_hull_meV_per_atom": 16, "magnetic_order": "none"}, "notes_on_the_results": {"notes": ["Within 1.5 eV of the Fermi level the density of states, per eV and atom and averaged over about 0.1 eV, is highest (1.11) at the lower end of that range. Within 1.5 eV of the Fermi level it is lowest (0.41) at +1.45 eV."]}, "run_times": {"this_property": ["Our DFT code, r²SCAN single point with density of states, 2 runs (5 atoms, 9×9×9 k-mesh, 17×17×17 k-mesh for the density of states): 32 to 34 s each on 16 vCPUs (AMD EPYC).", "Of these, the runs added for the analysis of the shells (methods run: r²SCAN) used 8.5 vCPU-minutes.", "Of these, the runs added for the analysis of the Fermi level (methods run: r²SCAN) used 9.1 vCPU-minutes.", "A calculation may also rest on runs that weren't added for it."]}}